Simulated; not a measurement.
{"formula": "C16H30N2NiO10", "space_group": "P-1", "property": "electric field gradients and quadrupole couplings", "method": {"name": "r²SCAN+rVV10", "program": "our DFT code", "known_error": "In our tests on 74 crystals, none a known magnet or with a U, 83 quadrupole couplings lay typically 10% from the measured ones, but small ones can be far off, and in four salts with nearly degenerate d orbitals Fe's Mössbauer splittings were mostly 1.6 to 3 times too large."}, "notes": ["The gradients are for atoms at rest. Vzz is the tensor's principal value of largest size. A coupling is the size of eQVzz/h, for the isotope's tabulated quadrupole moment Q (Stone, IAEA, INDC(NDS)-0833, 2021). A site's number counts its element's sites in the structure's order.", "The gradient at Ni is less sure than the known error says. In our repeats of gradients over 0.3 × 10²¹ V/m² that passed our other checks, our DFT code's and VASP's sizes differed by over a quarter at 17 of 48 sites of Ni and 12 of 44 of Ir, against 4% of all others.", "The gradients are those of the magnetic state, whose order, uneven filling of the orbitals or slight distortion can give a site a gradient or an asymmetry that the structure's symmetry forbids. Where it makes a site's atoms differ, the largest is given. An NQR line leaves out the hyperfine field of that order, which would split it.", "Our tests had no ²H, and no ¹⁴N in a molecule. Where water or a CH₃, NH₃ or NH₄ group turns, a measured coupling is an average, and can be far smaller.", "The remaining notes are on the crystal's structure and ground state.", "Without a U, the gap in r²SCAN+rVV10 of a compound with moments on an open d shell can be several times too narrow.", "r²SCAN+rVV10 can choose the wrong magnetic order, or give one to a crystal that really has none."], "caution": "Some of these results are doubtful; see the notes after them.", "structure": {"cell": {"a": 7.325, "b": 8.119, "c": 8.976, "alpha": 100.46, "beta": 113.4, "gamma": 95.77}, "sites": [["N", "2i", 0.2327, 0.9062, 0.165], ["H", "2i", 0.0732, 0.1243, 0.634], ["H", "2i", 0.1003, 0.2631, 0.8217], ["H", "2i", 0.1125, 0.6453, 0.0816], ["H", "2i", 0.1284, 0.9139, 0.7586], ["H", "2i", 0.1569, 0.3238, 0.2023], ["H", "2i", 0.2093, 0.7286, 0.9538], ["H", "2i", 0.2667, 0.8255, 0.3876], ["H", "2i", 0.2443, 0.0404, 0.3934], ["H", "2i", 0.4119, 0.2501, 0.3762], ["H", "2i", 0.3934, 0.6065, 0.3454], ["H", "2i", 0.4081, 0.5355, 0.0844], ["H", "2i", 0.4475, 0.0052, 0.0924], ["H", "2i", 0.4429, 0.2581, 0.8533], ["H", "2i", 0.5081, 0.2955, 0.2332], ["H", "2i", 0.4508, 0.9933, 0.6928], ["Ni", "1a", 0, 0, 0], ["C", "2i", 0.0377, 0.1338, 0.7421], ["C", "2i", 0.0655, 0.6281, 0.5542], ["C", "2i", 0.0716, 0.4971, 0.4209], ["C", "2i", 0.1889, 0.9106, 0.314], ["C", "2i", 0.2384, 0.7319, 0.0841], ["C", "2i", 0.3928, 0.2114, 0.247], ["C", "2i", 0.4184, 0.0279, 0.2038], ["C", "2i", 0.435, 0.6661, 0.1599], ["O", "2i", 0.1348, 0.0201, 0.8399], ["O", "2i", 0.1453, 0.7817, 0.6185], ["O", "2i", 0.1562, 0.4932, 0.3235], ["O", "2i", 0.1944, 0.2302, 0.1372], ["O", "2i", 0.5047, 0.6692, 0.332]], "relaxed_in": "r²SCAN+rVV10", "starting_structure": "a measured one from the Crystallography Open Database"}, "values": {"sites": {"N": {"Vzz_1e21_V_per_m2": -8.6, "asymmetry": 0.03, "Vzz_axis": "at 73° to its shortest bond (to C)", "isotope": "14N", "quadrupole_coupling_size_MHz": 4.25, "highest_NQR_line_MHz": 3.22}, "H1": {"Vzz_1e21_V_per_m2": 2.69, "asymmetry": 0.06, "isotope": "2H", "quadrupole_coupling_size_MHz": 0.186, "highest_NQR_line_MHz": 0.142}, "H2": {"Vzz_1e21_V_per_m2": 2.7, "asymmetry": 0.05, "isotope": "2H", "quadrupole_coupling_size_MHz": 0.186, "highest_NQR_line_MHz": 0.142}, "H3": {"Vzz_1e21_V_per_m2": 2.71, "asymmetry": 0.08, "isotope": "2H", "quadrupole_coupling_size_MHz": 0.187, "highest_NQR_line_MHz": 0.144}, "H4": {"Vzz_1e21_V_per_m2": 2.37, "asymmetry": 0.2, "isotope": "2H", "quadrupole_coupling_size_MHz": 0.164, "highest_NQR_line_MHz": 0.131}, "H5": {"Vzz_1e21_V_per_m2": 2.56, "asymmetry": 0.18, "isotope": "2H", "quadrupole_coupling_size_MHz": 0.177, "highest_NQR_line_MHz": 0.141}, "H6": {"Vzz_1e21_V_per_m2": 2.65, "asymmetry": 0.06, "isotope": "2H", "quadrupole_coupling_size_MHz": 0.183, "highest_NQR_line_MHz": 0.14}, "H7": {"Vzz_1e21_V_per_m2": 2.73, "asymmetry": 0.04, "isotope": "2H", "quadrupole_coupling_size_MHz": 0.189, "highest_NQR_line_MHz": 0.144}, "H8": {"Vzz_1e21_V_per_m2": 2.66, "asymmetry": 0.08, "isotope": "2H", "quadrupole_coupling_size_MHz": 0.184, "highest_NQR_line_MHz": 0.141}, "H9": {"Vzz_1e21_V_per_m2": 2.61, "asymmetry": 0.07, "isotope": "2H", "quadrupole_coupling_size_MHz": 0.181, "highest_NQR_line_MHz": 0.139}, "H10": {"Vzz_1e21_V_per_m2": 3.49, "asymmetry": 0.16, "isotope": "2H", "quadrupole_coupling_size_MHz": 0.241, "highest_NQR_line_MHz": 0.19}, "H11": {"Vzz_1e21_V_per_m2": 2.59, "asymmetry": 0.07, "isotope": "2H", "quadrupole_coupling_size_MHz": 0.179, "highest_NQR_line_MHz": 0.137}, "H12": {"Vzz_1e21_V_per_m2": 2.75, "asymmetry": 0.08, "isotope": "2H", "quadrupole_coupling_size_MHz": 0.19, "highest_NQR_line_MHz": 0.146}, "H13": {"Vzz_1e21_V_per_m2": 2.68, "asymmetry": 0.07, "isotope": "2H", "quadrupole_coupling_size_MHz": 0.185, "highest_NQR_line_MHz": 0.142}, "H14": {"Vzz_1e21_V_per_m2": 2.71, "asymmetry": 0.06, "isotope": "2H", "quadrupole_coupling_size_MHz": 0.187, "highest_NQR_line_MHz": 0.143}, "H15": {"Vzz_1e21_V_per_m2": 2.68, "asymmetry": 0.02, "isotope": "2H", "quadrupole_coupling_size_MHz": 0.185, "highest_NQR_line_MHz": 0.14}, "Ni": {"Vzz_1e21_V_per_m2": -5.53, "asymmetry": 0.31, "isotope": "61Ni", "quadrupole_coupling_size_MHz": 21.6, "highest_NQR_line_MHz": 11.0}, "C1": {"Vzz_1e21_V_per_m2": 4.14, "asymmetry": 0.19}, "C2": {"Vzz_1e21_V_per_m2": 3.43, "asymmetry": 0.46}, "C3": {"Vzz_1e21_V_per_m2": 3.53, "asymmetry": 0.59}, "C4": {"Vzz_1e21_V_per_m2": 2.94, "asymmetry": 0.31}, "C5": {"Vzz_1e21_V_per_m2": 2.66, "asymmetry": 0.2}, "C6": {"Vzz_1e21_V_per_m2": 4.24, "asymmetry": 0.21}, "C7": {"Vzz_1e21_V_per_m2": 2.75, "asymmetry": 0.27}, "C8": {"Vzz_1e21_V_per_m2": 3.31, "asymmetry": 0.3}, "O1": {"Vzz_1e21_V_per_m2": 14.1, "asymmetry": 0.98, "isotope": "17O", "quadrupole_coupling_size_MHz": 8.75, "highest_NQR_line_MHz": 2.32}, "O2": {"Vzz_1e21_V_per_m2": -12.2, "asymmetry": 0.67, "isotope": "17O", "quadrupole_coupling_size_MHz": 7.55, "highest_NQR_line_MHz": 2.11}, "O3": {"Vzz_1e21_V_per_m2": -11.5, "asymmetry": 0.8, "isotope": "17O", "quadrupole_coupling_size_MHz": 7.13, "highest_NQR_line_MHz": 1.95}, "O4": {"Vzz_1e21_V_per_m2": -15.3, "asymmetry": 0.88, "isotope": "17O", "quadrupole_coupling_size_MHz": 9.45, "highest_NQR_line_MHz": 2.55}, "O5": {"Vzz_1e21_V_per_m2": -16.7, "asymmetry": 0.94, "isotope": "17O", "quadrupole_coupling_size_MHz": 10.3, "highest_NQR_line_MHz": 2.76}}}, "ground_state": {"method": "r²SCAN+rVV10", "program": "our DFT code", "energy_above_hull_meV_per_atom": 196, "magnetic_order": "ferromagnetic", "kind_of_order_is_decided_in_this_method": false}, "notes_on_the_results": {"notes": ["By Löwdin's projections, N's p orbital along the axis of Vzz holds 1.62 electrons, and the two across it 1.16 each on average. These counts move charge from anions to cations, so they compare only between sites with like neighbours, and to about 0.03 electron. In our tests such counts followed large changes of a gradient, but not always those of about 10%.", "Where the asymmetry is near 1, Vzz's sign and axis say little.", "The remaining notes are on the crystal's structure and ground state.", "Its volume ends 7% smaller than in the measured structure from which it began. The calculation leaves out thermal and zero-point expansion.", "The magnetic order is undecided, since the lowest states are too close to rank with confidence. The spins lie 7.3 Å or more apart and hardly couple, so they would be paramagnetic at all but the lowest temperatures."]}, "run_times": {"this_property": ["Our DFT code, r²SCAN+rVV10 single point with electric field gradients (59 atoms, 96 k-points, spin-polarised): 96 s on 16 vCPUs (AMD EPYC).", "Our DFT code, r²SCAN+rVV10 single point (59 atoms, 96 k-points, spin-polarised): 1.9 min on 16 vCPUs (AMD EPYC).", "Together these used 57 vCPU-minutes."]}}